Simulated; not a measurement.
{"formula": "LaIn3S6", "space_group": "P2_1/m", "property": "spin–orbit splittings at the band edges", "method": {"name": "r²SCAN with spin–orbit coupling", "program": "dft", "known_error": "In our tests on 11 semiconductors with no atom heavier than tellurium, r²SCAN's split-off energies were typically 5% under the measured ones (in Carrier and Wei, arXiv:cond-mat/0403409), while its gaps are usually too narrow, and its spin splittings have had only one test against measurement (Sakano et al., arXiv:1205.3005)."}, "notes": ["The bands, and so the gap, were made self-consistent with spin–orbit coupling, with no atom moved.", "The crystal has an inversion, which with time reversal keeps every level twofold, so no band's spins are split.", "Coordinates of k are in the reciprocal axes of the conventional cell.", "The remaining notes are on the crystal's structure and ground state.", "The gap in r²SCAN is typically 20 to 30% too narrow, by our tests."], "values": {"r²SCAN_gap_without_the_coupling_eV": 1.5, "r²SCAN_gap_with_the_coupling_eV": 1.5, "valence_top_at": "near k = (0.5, 0.16, 0)", "conduction_bottom_at": "Γ", "valence_spin_splitting_meV": 0, "valence_spin_splitting_coefficient_α_eV_Å": 0, "conduction_spin_splitting_meV": 0, "conduction_spin_splitting_coefficient_α_eV_Å": 0}, "structure": {"cell": {"a": 11.044, "b": 3.921, "c": 11.359, "beta": 113.07}, "sites": [["La", "2e", 0.2094, 0.25, 0.0591], ["In", "2e", 0.3331, 0.25, 0.4487], ["In", "2e", 0.6015, 0.25, 0.1705], ["In", "2e", 0.9814, 0.25, 0.7028], ["S", "2e", 0.1028, 0.25, 0.4513], ["S", "2e", 0.2389, 0.25, 0.7923], ["S", "2e", 0.5585, 0.25, 0.3928], ["S", "2e", 0.5801, 0.25, 0.9246], ["S", "2e", 0.7555, 0.25, 0.7307], ["S", "2e", 0.9634, 0.25, 0.1074]], "relaxed_in": "r²SCAN", "starting_structure": "a calculated one from the Alexandria database"}, "ground_state": {"method": "r²SCAN", "program": "dft", "energy_above_hull_meV_per_atom": 31, "magnetic_order": "none"}, "notes_on_the_results": {"notes": ["Without the coupling, neither edge is a threefold level that lies clear of the other bands, so no split-off energy is given."]}, "run_times": {"this_property": ["r²SCAN+SOC single point with band energies (20 atoms, 24 k-points, with a search for the band edges over many further k-points): 60 s on 16 vCPUs (AMD EPYC)."]}}